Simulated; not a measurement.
{"formula": "TiFeIn5", "space_group": "P4/mmm", "property": "relaxed structure and formation energy", "method": {"name": "r²SCAN", "program": "dft", "known_error": "On magnetic metals in our tests, it missed measured formation enthalpies by 0.08 eV per atom and volumes by 2% on average. Its competing phases and elements may have used any of our builds. Put on one zero, their energies agreed within 0.13 meV per atom in nine of ten, but about one magnetic run in fifty ended in another state."}, "notes": ["A learned potential took the relaxation's first steps, and DFT finished it. No distortion of lower symmetry was looked for, except any that an order of spins or orbitals brings, so the crystal may be unstable against one.", "The hull is built from a list of measured and predicted phases of these elements, in the same method. Most of those were relaxed by a learned potential and then loosely by DFT, which in a few left the potential's cell as it was.", "In our tests the cohesive energies of 22 transition metals missed by 0.4 eV per atom on average, and a compound carries its elements' errors in proportion.", "The states at the Fermi level are averaged over about 0.1 eV.", "A label such as In1 counts that element's sites, in the structure's order.", "Our list of phases has no other structure of this formula, so none was compared.", "r²SCAN puts the magnetic metals Cr, Fe and Co too low in energy beside many of their compounds, so one that has been made can seem unstable, most of all where that element is among its competing phases. In our tests, the formation energies of CoSb, Co₂P, Zr₂Co, HfCo₂, FeGe, FeSi and Cr₃Si lay about 0.1 to 0.2 eV per atom above measured ones, but those of Pt's alloys with Cr or Fe (CrPt₃, FePt, FePt₃ and Fe₃Pt) lay about as far below.", "r²SCAN can give a metal moments that are too large, or that the real one lacks, and can choose the wrong order."], "caution": "Some of these results are doubtful; see the notes after them.", "values": {"formation_energy_eV_per_atom": 0.005, "energy_above_hull_meV_per_atom": 130, "cohesive_energy_eV_per_atom": 3.04, "band_gap_eV": 0.0, "states_at_fermi_level_per_eV_per_atom": 0.49, "unenhanced_sommerfeld_coefficient_mJ_per_K2_per_mol_of_atoms": 1.14, "density_g_per_cm3": 7.74, "volume_Å3_per_atom": 20.78, "magnetic_order": "antiferromagnetic", "kind_of_order_is_decided_in_this_method": true, "net_moment_μB_per_formula_unit": 0.0, "dimensions_of_bonding": 3, "is_polar": false, "nearest_neighbours_Å": {"Fe–In": 2.7, "In–In": 3.03, "Ti–In": 3.09}, "neighbours": {"Ti": "12 In (8 at 3.09 and 4 at 3.16 Å) [cuboctahedron]", "Fe": "8 In at 2.70 Å [cube]", "In1": "8 In at 3.09 Å and 4 Ti at 3.16 Å [cuboctahedron]", "In2": "2 Fe at 2.70 Å (112° apart), 7 In (1 at 3.03, 2 at 3.09 and 4 at 3.16 Å) and 2 Ti at 3.09 Å"}, "shortest_distances_of_other_pairs_Å": {"Ti–Fe": 3.65}, "lowest_mixture_of_other_formulas": [{"formula": "Ti2In5", "space_group": "P4/mbm", "share_of_atoms": 0.5, "formation_energy_eV_per_atom": -0.251, "structure_is_from": "the Materials Project"}, {"formula": "In", "share_of_atoms": 0.357}, {"formula": "Fe", "share_of_atoms": 0.143}], "energy_above_that_mixture_meV_per_atom": 130}, "structure": {"cell": {"a": 4.463, "c": 7.301}, "sites": [["Ti", "1a", 0, 0, 0], ["Fe", "1b", 0, 0, 0.5], ["In", "1c", 0.5, 0.5, 0], ["In", "4i", 0, 0.5, 0.2927]], "relaxed_in": "r²SCAN", "before_relaxation": {"source": "a guess, made by putting other elements into a known structure and scaling its cell", "space_group": "P4/mmm", "cell": {"a": 4.438, "c": 7.265}, "sites": [["Ti", "1a", 0, 0, 0], ["Fe", "1b", 0, 0, 0.5], ["In", "1c", 0.5, 0.5, 0], ["In", "4i", 0, 0.5, 0.3074]]}}, "notes_on_the_results": {"notes": ["The formation energy is relative to ω-Ti (lower in r²SCAN than its usual form), ferromagnetic bcc Fe and tetragonal In.", "In its magnetic order, a distortion shifts atoms by up to 0.02 Å, which is averaged out in the structure that is given."]}, "run_times": {"relaxation_and_ground_state": ["The learned potential PET-OMat, first guess at the structure, which DFT may not use (7 atoms): 10 s on 4 vCPUs (AMD EPYC).", "r²SCAN single point, 17 runs: from 8 s (7 atoms, 294 k-points, light settings) to 43 s (14 atoms, 147 k-points, spin-polarised, light settings) on 4 vCPUs (AMD EPYC), summing to 5.4 min.", "r²SCAN single point, 6 runs (14 atoms, spin-polarised): from 8 s (192 k-points, light settings) to 21 s (392 k-points) on 16 vCPUs (AMD EPYC), summing to 87 s.", "r²SCAN relaxation, 2 runs (spin-polarised): 9 s (7 atoms, 294 k-points, 6 steps) and 61 s (14 atoms, 147 k-points, 11 steps) on 16 vCPUs (AMD EPYC).", "r²SCAN single point with band energies (14 atoms, 392 k-points, bands at 99 k-points, spin-polarised): 44 s on 16 vCPUs (AMD EPYC).", "Together these used 76 vCPU-minutes."]}}